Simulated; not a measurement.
{"formula": "GaSb", "space_group": "P4_2/mnm", "property": "relaxed structure and formation energy", "method": {"name": "r²SCAN+rVV10", "program": "dft", "known_error": "On compounds with a large volume per atom in our tests, it missed measured formation enthalpies by 0.06 eV per atom and volumes by 1.7% on average. Its competing phases and elements may have used one too. Put on one zero, their energies agreed within 0.13 meV per atom in nine of ten, but about one magnetic run in fifty ended in another state."}, "notes": ["A learned potential took the relaxation's first steps, and DFT finished it. No distortion of lower symmetry was looked for, except any that an order of spins or orbitals brings, so the crystal may be unstable against one.", "The values with spin–orbit coupling rest on a further run, with no atom moved. All the others leave it out.", "The hull is built from a list of measured and predicted phases of these elements, in the same method. Most of those were relaxed by a learned potential and then loosely by DFT, which in a few left the potential's cell as it was.", "The formation energy is relative to α-Ga and rhombohedral Sb.", "With spin–orbit coupling a gap in r²SCAN+rVV10 is usually too narrow, so it needn't be nearer the real one than the gap without."], "caution": "Some of these results are doubtful; see the notes after them.", "structure": {"cell": {"a": 7.459, "c": 4.32}, "sites": [["Ga", "4f", 0.1751, 0.1751, 0], ["Sb", "4g", 0.1829, 0.8171, 0]], "relaxed_in": "r²SCAN+rVV10", "before_relaxation": {"source": "a calculated one from the Alexandria database", "space_group": "P4_2/mnm", "cell": {"a": 7.596, "c": 4.4}, "sites": [["Ga", "4f", 0.1756, 0.1756, 0], ["Sb", "4g", 0.1819, 0.8181, 0]]}}, "values": {"formation_energy_eV_per_atom": -0.115, "energy_above_hull_meV_per_atom": 92, "cohesive_energy_eV_per_atom": 3.03, "band_gap_eV": 0.39, "gap_is_direct": false, "least_direct_gap_eV": 0.56, "density_g_per_cm3": 5.29, "volume_Å3_per_atom": 30.04, "magnetic_order": "none", "formation_energy_with_spin_orbit_eV_per_atom": -0.114, "band_gap_with_spin_orbit_eV": 0.17, "least_direct_gap_with_spin_orbit_eV": 0.34, "dimensions_of_bonding": 3, "is_polar": false, "nearest_neighbours_Å": {"Ga–Sb": 2.63}, "neighbours": {"Ga": "4 Sb (2 at 2.63 and 2 at 2.67 Å) [tetrahedron, angles 93 to 113°]", "Sb": "4 Ga (2 at 2.63 and 2 at 2.67 Å) [tetrahedron, angles 87 to 114°]"}, "shortest_distances_of_other_pairs_Å": {"Ga–Ga": 3.69, "Sb–Sb": 3.86}, "lowest_mixture_of_other_formulas": [{"formula": "Ga", "share_of_atoms": 0.5}, {"formula": "Sb", "share_of_atoms": 0.5}], "energy_above_that_mixture_meV_per_atom": -115}, "measured": ["Measured on GaSb (sphalerite, F-43m): band gap 0.72 eV.", "Measured on GaSb (F-43m): band gap 0.67 eV.", "Measured on GaSb (zinc blende, F-43m): band gap 0.81 eV (0 K, low-temperature photoluminescence).", "Measured on GaSb (ZnS type, F-43m): band gap 0.7 eV (298 K).", "Measured on GaSb (phase not stated): band gap 0.7 eV (300 K, bulk).", "Measured on GaSb (sphalerite, F-43m): band gap 0.7 eV.", "Measured on GaSb (F-43m): cohesive energy 2.96 eV per atom (heats of formation).", "Measured on GaSb (zinc blende, F-43m): cohesive energy 580 kJ/mol.", "Measured on GaSb (ZnS type, F-43m): cohesive energy 134 kcal/mol (atomization enthalpy at 298 K, thermochemical cycle).", "Measured on GaSb (sphalerite, F-43m): density 5.619 g/cm³.", "Measured on GaSb (F-43m): density 5.61 g/cm³ (300 K).", "Measured on GaSb (F-43m): density 5.619 g/cm³ (single crystal, 293 K).", "Measured on GaSb (F-43m): formation enthalpy -41.9 kJ/mol, or -0.217 eV per atom.", "Measured on GaSb (F-43m): formation enthalpy -41.9 kJ/mol.", "Measured on GaSb (F-43m): formation enthalpy -41.8 kJ/mol, or -0.217 eV/atom (298 K)."], "notes_on_the_results": {"notes": ["With a gap as narrow as this crystal's, r²SCAN+rVV10 can put the wrong valley lowest, as it does in Ge.", "The crystal lies 92 meV per atom above another structure of this formula, one from the Materials Project in space group F-43m. That structure has a formation energy of −0.206 eV per atom and 28.4 Å³ per atom, and is listed with 2 atoms in its primitive cell. On its own mesh of k-points, that structure's gap is 0.5 eV in r²SCAN+rVV10 (a full calculation, which looks between those k-points, may find it up to 1 eV narrower, or closed). The Materials Project or the COD lists a sample in that space group.", "No moments survive from a start with parallel spins.", "The band gap is indirect, from Γ to A. The least direct gap lies at Γ.", "In r²SCAN+rVV10, a gap as narrow as this crystal's is often half the real one, or less."]}, "run_times": {"relaxation_and_ground_state": ["The learned potential PET-MAD, first guess at the structure, which DFT may not use (8 atoms): 12 s on 4 vCPUs (AMD EPYC).", "r²SCAN+rVV10 single point, 3 runs (8 atoms): from 7 s (48 k-points) to 9 s (160 k-points) on 4 vCPUs (AMD EPYC), summing to 25 s.", "r²SCAN+rVV10 relaxation (8 atoms, 72 k-points, 5 steps): 10 s on 4 vCPUs (AMD EPYC).", "r²SCAN+rVV10 single point with band energies (8 atoms, 90 k-points, bands at 78 k-points): 11 s on 16 vCPUs (AMD EPYC).", "r²SCAN+rVV10 single point with band energies (8 atoms, 90 k-points, bands at 23 k-points): 10 s on 4 vCPUs (AMD EPYC).", "r²SCAN+rVV10+SOC single point with band energies, 2 runs (8 atoms, 48 k-points): 9 s (bands at 11 k-points) and 11 s (with a search for the band edges over many further k-points) on 16 vCPUs (AMD EPYC).", "Together these used 12 vCPU-minutes."]}}